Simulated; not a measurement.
{"formula": "Ba3Mg2In2", "space_group": "Pbcm", "property": "magnetic ground state among collinear orders", "method": {"name": "r²SCAN", "program": "dft", "known_error": "On metals with no moment on V to Ni or in an f shell in our tests, it told rightly whether a magnet has a net moment or is an antiferromagnet in 4 of 7, gave moments to 7 of 18 that have no magnetic order, and made weak magnets' moments several times too large. Its competing phases and elements may have used any of our builds. Put on one zero, their energies agreed within 0.13 meV per atom in nine of ten, but about one magnetic run in fifty ended in another state."}, "notes": ["The moments are spins alone, and a site's is that within a sphere whose radius is about 0.4 of its atom's shortest bond.", "A label such as In1 counts that element's sites, in the structure's order.", "The polarisation is averaged over about 0.1 eV."], "caution": "Some of these results are doubtful; see the notes after them.", "structure": {"cell": {"a": 7.004, "b": 9.415, "c": 15.957}, "sites": [["Ba", "4d", 0.1622, 0.2455, 0.25], ["Ba", "8e", 0.3924, 0.611, 0.606], ["Mg", "8e", 0.1046, 0.5393, 0.0857], ["In", "4c", 0.151, 0.25, 0], ["In", "4d", 0.3168, 0.6059, 0.25]], "relaxed_in": "r²SCAN", "starting_structure": "a calculated one from the Alexandria database"}, "values": {"magnetic_order": "ferrimagnetic", "kind_of_order_is_decided_in_this_method": true, "net_moment_μB_per_formula_unit": 0.01, "magnetisation_T": 0.0, "site_moments_μB": {"In1": -0.03, "In2": -0.1}, "spin_polarisation_at_fermi_level_percent": 90, "list_of_orders": [{"order": "weak moments", "energy_meV_per_magnetic_atom": 0}, {"order": "no moments", "energy_meV_per_magnetic_atom": 7.7}]}, "ground_state": {"method": "r²SCAN", "program": "dft", "energy_above_hull_meV_per_atom": 35}, "notes_on_the_results": {"notes": ["By their coarse meshes of k-points, the list's energies can be several meV off.", "The sites' moments are largely cancelled by an opposed spin that is spread over the other atoms and between them. DFT often gives a metal weak moments that the real one lacks, so this one's may not be real.", "This is the lowest state found from nine collinear starts. The list's distances and energies, per magnetic atom, are from rougher runs with fewer k-points, on the structure relaxed from parallel spins. With the two compared states relaxed and with the full k-points, the best other state whose large spins aren't parallel, which has no moments, lies 6.0 meV per magnetic atom higher. The atoms that count as magnetic here are half of the In.", "The spin of the negative moments has a gap of 0.17 eV, with the Fermi level within 0.05 eV of its lower edge."]}}